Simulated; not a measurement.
{"material": "amorphous SiO₂/largely crystalline HfO₂ with an oxide layer of 75% Tc and 25% Te", "family": "dipole layers between amorphous silica and largely crystalline hafnia", "design": {"dopant": "Te", "codopant": "Tc", "share": 75}, "added_cations_1e14_per_cm2": {"Tc": 5.44, "Te": 1.81}, "method": "Learned potentials made this structure. NEP89 quenched the two films, and PET-MAD relaxed them, and then, with every mass set to 25 u, melted the middle of the stack at 5000 K, held it at 3200 K for 4.5 ps, cooled it to 1400 K in 9 ps and then to 100 K, and relaxed it. r²SCAN at 500 eV (PAW, Γ point, dipole correction) then relaxed it for up to 12 steps, towards 0.12 eV/Å. Atoms tagged 0 stayed where the potentials put them, and those tagged 2 moved as one body. The undoped stacks' and crystalline oxides' values were calculated beforehand in the DFT code, with the same PAW files. A threshold shift is the vacuum step of a blank, which is the same stack with a layer of HfO₂, less this stack's. In trials with Tc alone, no chain of bonds joined the silica to the hafnia in 8 of 11 cells. The shift of such a cell is that of two separate faces with the oxide between them, and not of a bonded gate stack.", "check_against_measurements": "This method missed its check: for six elements, differences between mean shifts were 0.32 V off, where 0.25 was allowed and predicting no change gives 0.44. That supports a large change's direction, and not its size. The other quantities are unchecked. No measured shift was compared for Tc. No measured shift was compared for Te.", "limits": "There is no silicon channel, gate metal or fixed charge, and the layer was put at the interface by hand. The potentials have no explicit long-range electrostatics. PET-MAD's energies favour large dipoles more than r²SCAN's do, so it probably exaggerates differences between layers. The slab's free faces can set its gap. The melt's height is fixed by an assumed volume for each oxide, which the added thickness mostly repeats.", "note": "This is one small glass. Its step scatters from glass to glass by 0.6 to 1.2 V, depending on the layer, so only the mean of many is a prediction. A state's shares are as the DFT code divides it among the atoms, and another division would give other shares.", "zero_of_the_shifts": "The blank only adds HfO₂ to HfO₂, which should shift nothing, yet its vacuum step lies 0.26 ± 0.05 V from that of the stack with no layer, for an unknown cause. So the zero of these shifts is unsure by about that much, and those from the blank were mostly more negative than the measured ones.", "r2SCAN": {"vacuum_step_hafnia_less_silica_eV": -1.519, "slab_gap_eV": 0.704, "highest_filled_state_shares": {"O": 0.8, "Si": 0.0, "Hf": 0.04, "Tc": 0.01, "Te": 0.15}, "lowest_empty_state_shares": {"O": 0.46, "Si": 0.0, "Hf": 0.03, "Tc": 0.5, "Te": 0.0}, "threshold_shift_V": -0.051, "largest_force_left_eV_per_angstrom": 0.108, "dopants": {"Tc": {"effective_coordination_number": 3.95, "oxygen_bond_angstrom": 1.728, "share_of_its_oxygens_on_Si": 0.04, "share_of_its_oxygens_on_Hf": 0.44}, "Te": {"effective_coordination_number": 3.45, "oxygen_bond_angstrom": 1.942, "share_of_its_oxygens_on_Si": 0.43, "share_of_its_oxygens_on_Hf": 0.43}}, "Si_O_Si_bridges": 46, "oxygens_on_one_Si": 4, "O_O_bonds": 0}, "structure_from_the_learned_potentials": {"cell_angstrom": [10.5, 10.5, 32.0], "elements": "O Si Si O O Si Si O O Si O O O O O O Si Si O O O O O Si O O O O O Si O O Si Si Si O O O O O Si O Si O O Si O Si O O O O O O Si Si Si O Si O Si O O O O O Si Si Si O O O O O O O Hf O O Hf Hf O Hf O Hf O O Hf O O O Hf O O Hf O Hf O O Hf O O O O Hf O O O Hf Hf O O O Hf O Hf O Hf O O O Hf O Hf O Hf O O O Hf O O Hf O O Hf O Hf O O O Hf O O Tc O O Te O Tc O O Tc O O Tc O O O O O O O O O O O Te O O Tc O O O O O Tc", "tags": "011101101001001000001100111100000101100011010011010001100011010011011000122121121211212112122221111211222212211222212111211221121211122122112122111111111111111111111111111111111", "positions_angstrom": [[3.617, 1.126, 7.469], [10.237, 3.007, 11.127], [6.506, 9.995, 11.054], [7.404, 0.292, 9.932], [2.63, 7.328, 5.642], [6.677, 4.691, 11.006], [2.085, 1.265, 11.356], [6.095, 4.151, 5.879], [4.558, 9.778, 18.855], [1.507, 3.139, 6.265], [9.418, 0.23, 6.096], [1.904, 8.118, 10.116], [2.141, 4.634, 6.026], [0.182, 6.115, 6.088], [6.094, 3.293, 10.357], [10.441, 2.784, 5.932], [6.279, 2.517, 6.069], [1.749, 6.162, 6.418], [7.219, 9.412, 6.948], [8.988, 1.961, 8.019], [2.8, 1.571, 9.922], [9.274, 3.266, 12.397], [2.459, 2.173, 5.368], [8.832, 9.543, 7.048], [5.09, 0.241, 11.23], [3.234, 8.979, 12.206], [7.079, 4.689, 12.584], [9.496, 7.005, 11.048], [9.32, 8.074, 6.652], [2.61, 7.685, 8.738], [4.846, 8.746, 6.409], [6.202, 2.205, 7.668], [6.778, 5.261, 6.87], [8.604, 4.49, 13.175], [9.443, 6.507, 7.024], [9.615, 1.699, 10.369], [8.776, 8.204, 13.484], [1.699, 2.822, 7.86], [9.465, 6.393, 8.655], [7.808, 2.2, 5.618], [9.776, 7.298, 12.629], [5.664, 5.92, 10.699], [3.26, 8.761, 6.185], [1.166, 2.535, 11.683], [5.09, 1.649, 5.353], [9.194, 1.832, 6.394], [10.487, 4.437, 10.331], [1.742, 8.845, 11.564], [9.324, 9.931, 8.547], [8.079, 4.942, 10.297], [3.969, 6.852, 9.051], [2.619, 8.9, 7.663], [6.53, 4.688, 8.369], [7.398, 10.087, 12.431], [4.168, 10.306, 12.531], [3.077, 2.262, 8.496], [6.088, 8.315, 7.315], [6.265, 6.781, 6.825], [9.463, 5.701, 10.093], [1.231, 10.367, 11.27], [3.602, 1.123, 5.838], [3.137, 1.066, 12.574], [8.343, 5.433, 6.525], [1.749, 6.509, 8.026], [9.339, 2.812, 22.372], [9.613, 5.761, 13.222], [5.746, 3.326, 8.746], [8.817, 0.846, 9.251], [5.307, 7.342, 10.037], [5.972, 8.356, 8.948], [3.092, 10.142, 5.335], [4.138, 3.494, 8.596], [4.092, 5.967, 22.935], [0.202, 7.861, 24.641], [0.251, 9.612, 26.596], [1.406, 9.487, 22.889], [1.617, 9.61, 25.121], [3.944, 8.054, 20.816], [6.45, 0.623, 20.856], [6.866, 2.604, 25.14], [4.978, 7.639, 22.615], [5.454, 0.858, 24.651], [4.997, 1.199, 19.109], [6.751, 0.764, 17.817], [9.457, 4.354, 26.232], [1.25, 6.164, 22.986], [8.309, 9.608, 26.661], [0.114, 4.486, 22.565], [6.403, 2.46, 22.879], [7.977, 4.353, 24.853], [1.912, 5.992, 19.004], [6.865, 6.104, 25.139], [3.052, 9.608, 26.656], [8.311, 6.108, 26.661], [1.616, 2.609, 25.119], [9.149, 9.636, 17.371], [7.807, 6.269, 21.243], [6.416, 8.358, 17.137], [8.455, 6.488, 16.355], [6.869, 9.606, 25.135], [6.882, 6.051, 19.356], [7.376, 9.205, 19.198], [5.495, 2.604, 26.612], [5.45, 4.353, 24.653], [1.615, 6.11, 25.121], [2.732, 7.861, 24.837], [10.262, 7.409, 18.254], [7.98, 7.856, 24.848], [9.456, 7.856, 26.231], [5.382, 4.475, 22.485], [9.263, 6.027, 22.727], [5.451, 7.849, 24.653], [8.31, 2.603, 26.665], [9.458, 0.857, 26.23], [5.496, 6.102, 26.612], [5.306, 0.698, 22.564], [0.2, 4.359, 24.64], [7.914, 9.588, 21.276], [3.903, 0.714, 20.988], [9.384, 9.637, 22.801], [0.253, 2.61, 26.597], [5.5, 8.113, 19.232], [6.453, 7.9, 21.141], [4.199, 4.358, 26.234], [5.495, 9.606, 26.602], [2.755, 9.542, 21.355], [1.44, 1.007, 21.076], [2.734, 0.858, 24.835], [7.199, 4.187, 17.298], [4.199, 7.857, 26.234], [6.594, 6.205, 22.976], [10.049, 5.543, 20.38], [10.344, 1.001, 22.508], [2.73, 4.362, 24.837], [0.252, 6.108, 26.598], [10.462, 7.839, 22.57], [0.205, 0.864, 24.639], [4.2, 0.856, 26.232], [6.675, 9.73, 22.989], [1.292, 2.588, 23.035], [7.982, 0.856, 24.845], [7.68, 2.442, 20.952], [3.053, 2.609, 26.648], [3.053, 6.111, 26.653], [7.483, 9.751, 17.321], [7.442, 10.013, 15.369], [6.091, 5.728, 15.309], [5.344, 4.937, 18.889], [3.809, 2.864, 22.328], [9.974, 2.883, 18.0], [9.011, 0.766, 20.938], [3.222, 4.352, 16.807], [7.533, 5.157, 15.942], [0.917, 2.135, 18.475], [8.909, 3.041, 19.424], [2.515, 2.527, 21.158], [8.37, 4.072, 14.736], [4.684, 5.006, 20.655], [9.08, 7.903, 20.981], [1.975, 2.217, 15.592], [3.313, 2.675, 19.631], [6.11, 2.797, 19.681], [4.039, 9.532, 22.901], [1.51, 3.938, 20.972], [4.249, 1.768, 17.321], [4.486, 3.014, 14.764], [0.769, 7.989, 12.553], [6.88, 8.945, 13.898], [5.092, 10.0, 13.809], [9.226, 1.97, 16.799], [0.549, 6.756, 19.562], [1.165, 8.053, 20.717], [7.249, 4.365, 21.457], [4.546, 6.608, 18.372], [5.917, 8.387, 11.212], [10.305, 4.434, 17.398], [3.462, 2.833, 16.092]]}, "structure_after_r2SCAN": {"cell_angstrom": [10.5, 10.5, 32.0], "elements": "O Si Si O O Si Si O O Si O O O O O O Si Si O O O O O Si O O O O O Si O O Si Si Si O O O O O Si O Si O O Si O Si O O O O O O Si Si Si O Si O Si O O O O O Si Si Si O O O O O O O Hf O O Hf Hf O Hf O Hf O O Hf O O O Hf O O Hf O Hf O O Hf O O O O Hf O O O Hf Hf O O O Hf O Hf O Hf O O O Hf O Hf O Hf O O O Hf O O Hf O O Hf O Hf O O O Hf O O Tc O O Te O Tc O O Tc O O Tc O O O O O O O O O O O Te O O Tc O O O O O Tc", "tags": "011101101001001000001100111100000101100011010011010001100011010011011000122121121211212112122221111211222212211222212111211221121211122122112122111111111111111111111111111111111", "positions_angstrom": [[3.617, 1.126, 7.469], [10.249, 2.995, 11.121], [6.517, 9.985, 11.044], [7.412, 0.292, 9.934], [2.63, 7.328, 5.642], [6.682, 4.683, 11.0], [2.09, 1.256, 11.352], [6.095, 4.151, 5.879], [4.517, 9.66, 18.889], [1.507, 3.139, 6.265], [9.418, 0.23, 6.096], [1.893, 8.112, 10.111], [2.141, 4.634, 6.026], [0.182, 6.115, 6.088], [6.101, 3.283, 10.354], [10.441, 2.784, 5.932], [6.279, 2.517, 6.069], [1.749, 6.162, 6.418], [7.219, 9.412, 6.948], [8.988, 1.961, 8.019], [2.8, 1.563, 9.918], [9.278, 3.253, 12.384], [2.459, 2.173, 5.368], [8.832, 9.543, 7.048], [5.091, 0.211, 11.205], [3.232, 8.965, 12.187], [7.088, 4.693, 12.578], [9.496, 6.984, 11.042], [9.32, 8.074, 6.652], [2.61, 7.685, 8.738], [4.846, 8.746, 6.409], [6.202, 2.205, 7.668], [6.778, 5.261, 6.87], [8.61, 4.474, 13.161], [9.443, 6.507, 7.024], [9.629, 1.69, 10.362], [8.75, 8.178, 13.452], [1.699, 2.822, 7.86], [9.465, 6.393, 8.655], [7.808, 2.2, 5.618], [9.774, 7.28, 12.618], [5.671, 5.911, 10.685], [3.26, 8.761, 6.185], [1.176, 2.529, 11.686], [5.09, 1.649, 5.353], [9.194, 1.832, 6.394], [10.494, 4.423, 10.324], [1.735, 8.837, 11.559], [9.324, 9.931, 8.547], [8.087, 4.925, 10.292], [3.969, 6.852, 9.051], [2.619, 8.9, 7.663], [6.53, 4.688, 8.369], [7.391, 10.071, 12.434], [4.169, 10.286, 12.51], [3.077, 2.262, 8.496], [6.088, 8.315, 7.315], [6.265, 6.781, 6.825], [9.469, 5.684, 10.082], [1.23, 10.363, 11.272], [3.602, 1.123, 5.838], [3.15, 1.052, 12.562], [8.343, 5.433, 6.525], [1.749, 6.509, 8.026], [9.308, 2.651, 22.384], [9.614, 5.748, 13.223], [5.746, 3.326, 8.746], [8.822, 0.845, 9.247], [5.311, 7.333, 10.03], [5.972, 8.356, 8.948], [3.092, 10.142, 5.335], [4.138, 3.494, 8.596], [4.061, 5.812, 22.906], [0.151, 7.713, 24.624], [0.199, 9.464, 26.579], [1.358, 9.382, 22.849], [1.565, 9.462, 25.104], [3.914, 7.917, 20.806], [6.432, 0.484, 20.851], [6.814, 2.455, 25.123], [4.94, 7.487, 22.598], [5.403, 0.71, 24.634], [4.982, 1.073, 19.094], [6.74, 0.641, 17.813], [9.406, 4.206, 26.215], [1.202, 6.006, 22.964], [8.258, 9.46, 26.644], [0.028, 4.358, 22.561], [6.347, 2.322, 22.865], [7.925, 4.205, 24.836], [1.903, 5.824, 18.985], [6.814, 5.956, 25.122], [3.001, 9.46, 26.638], [8.26, 5.96, 26.644], [1.565, 2.461, 25.101], [9.108, 9.55, 17.395], [7.774, 6.128, 21.21], [6.404, 8.221, 17.148], [8.551, 6.446, 16.31], [6.817, 9.457, 25.118], [6.865, 5.924, 19.326], [7.339, 9.068, 19.195], [5.444, 2.456, 26.595], [5.398, 4.205, 24.636], [1.564, 5.962, 25.104], [2.68, 7.712, 24.82], [10.299, 7.3, 18.236], [7.928, 7.707, 24.831], [9.404, 7.708, 26.214], [5.365, 4.332, 22.454], [9.209, 5.887, 22.725], [5.4, 7.701, 24.636], [8.259, 2.455, 26.648], [9.406, 0.709, 26.213], [5.445, 5.954, 26.595], [5.286, 0.544, 22.554], [0.148, 4.211, 24.623], [7.882, 9.44, 21.248], [3.866, 0.622, 21.006], [9.339, 9.48, 22.794], [0.201, 2.461, 26.58], [5.477, 7.997, 19.225], [6.422, 7.756, 21.13], [4.147, 4.209, 26.216], [5.443, 9.458, 26.585], [2.748, 9.417, 21.329], [1.413, 0.891, 21.027], [2.682, 0.71, 24.818], [7.383, 4.112, 17.364], [4.147, 7.708, 26.216], [6.553, 6.06, 22.946], [10.023, 5.41, 20.366], [10.328, 0.832, 22.496], [2.678, 4.214, 24.82], [0.2, 5.96, 26.581], [10.427, 7.704, 22.549], [0.153, 0.715, 24.622], [4.148, 0.708, 26.215], [6.632, 9.572, 22.976], [1.272, 2.415, 23.008], [7.931, 0.708, 24.828], [7.675, 2.298, 20.928], [3.002, 2.461, 26.631], [3.002, 5.963, 26.636], [7.448, 9.633, 17.27], [7.418, 9.888, 15.364], [6.116, 5.635, 15.461], [5.336, 4.832, 18.839], [3.741, 2.774, 22.31], [9.967, 2.766, 17.968], [8.998, 0.614, 20.935], [3.148, 4.178, 16.694], [7.612, 5.095, 15.996], [0.914, 1.997, 18.4], [8.945, 2.89, 19.431], [2.462, 2.415, 21.144], [8.376, 4.035, 14.72], [4.702, 4.864, 20.61], [9.057, 7.754, 20.969], [2.03, 1.972, 15.466], [3.274, 2.556, 19.64], [6.096, 2.658, 19.681], [3.993, 9.393, 22.886], [1.447, 3.8, 20.963], [4.204, 1.633, 17.337], [4.567, 2.812, 14.771], [0.761, 7.983, 12.548], [6.855, 8.875, 13.833], [5.098, 9.958, 13.779], [9.21, 1.874, 16.76], [0.548, 6.602, 19.539], [1.154, 7.893, 20.705], [7.254, 4.217, 21.453], [4.529, 6.478, 18.356], [5.946, 8.367, 11.209], [10.309, 4.328, 17.398], [3.463, 2.651, 16.034]]}, "run_times": ["melt and quench of 2 cells with the learned potential PET-MAD, 64 runs (177 atoms): 2,347 to 5,969 s each on 4 vCPUs (AMD EPYC, Intel Xeon).", "r²SCAN relaxation, 125 runs (177 atoms): 145 to 1,381 s each on 16 vCPUs (AMD EPYC, Intel Xeon).", "HSE06 single point, 3 runs (177 atoms): 746 to 1,164 s each on 16 vCPUs (AMD EPYC)."]}